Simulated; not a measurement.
{"formula": "TaNbC", "space_group": "Pnma", "property": "relaxed structure and formation energy", "method": {"name": "r²SCAN", "program": "dft", "known_error": "On alloys and other crystals with few anions or none in our tests, it missed measured formation enthalpies by 0.05 eV per atom and volumes by 1.5% on average. Its competing phases and elements may have used any of our builds. Put on one zero, their energies agreed within 0.13 meV per atom in nine of ten, but about one magnetic run in fifty ended in another state."}, "notes": ["A learned potential took the relaxation's first steps, and DFT finished it. No distortion of lower symmetry was looked for, except any that an order of spins or orbitals brings, so the crystal may be unstable against one.", "The values with spin–orbit coupling rest on a further run, with no atom moved. All the others leave it out.", "The hull is built from a list of measured and predicted phases of these elements, in the same method. Most of those were relaxed by a learned potential and then loosely by DFT, which in a few left the potential's cell as it was.", "In our tests the cohesive energies of 22 transition metals missed by 0.4 eV per atom on average, and a compound carries its elements' errors in proportion.", "The states at the Fermi level are averaged over about 0.1 eV.", "The formation energy is relative to bcc Ta, bcc Nb and graphite."], "structure": {"cell": {"a": 10.947, "b": 3.084, "c": 4.956}, "sites": [["Ta", "4c", 0.2038, 0.25, 0.2351], ["Nb", "4c", 0.0462, 0.25, 0.7466], ["C", "4c", 0.3752, 0.25, 0.9884]], "relaxed_in": "r²SCAN", "before_relaxation": {"source": "a calculated one from the Alexandria database", "space_group": "Pnma", "cell": {"a": 10.983, "b": 3.102, "c": 4.983}, "sites": [["Ta", "4c", 0.204, 0.25, 0.2365], ["Nb", "4c", 0.0458, 0.25, 0.7461], ["C", "4c", 0.3743, 0.25, 0.9888]]}}, "values": {"formation_energy_eV_per_atom": -0.628, "energy_above_hull_meV_per_atom": 17, "cohesive_energy_eV_per_atom": 7.96, "band_gap_eV": 0.0, "states_at_fermi_level_per_eV_per_atom": 0.19, "unenhanced_sommerfeld_coefficient_mJ_per_K2_per_mol_of_atoms": 0.45, "density_g_per_cm3": 11.35, "volume_Å3_per_atom": 13.94, "magnetic_order": "none", "formation_energy_with_spin_orbit_eV_per_atom": -0.632, "band_gap_with_spin_orbit_eV": 0.0, "states_at_fermi_level_with_spin_orbit_per_eV_per_atom": 0.18, "dimensions_of_bonding": 3, "is_polar": false, "nearest_neighbours_Å": {"Ta–C": 2.17, "Nb–C": 2.18}, "neighbours": {"Ta": "3 C (2 at 2.17 and 1 at 2.24 Å), 6 Nb (1 at 2.97, 1 at 3.07 and 4 at 3.14 Å) and 6 Ta (2 at 3.08 and 4 at 3.09 Å)", "Nb": "3 C (2 at 2.18 and 1 at 2.21 Å), 6 Ta (1 at 2.97, 1 at 3.07 and 4 at 3.14 Å) and 6 Nb (2 at 3.06, 2 at 3.08 and 2 at 3.12 Å)", "C": "3 Ta (2 at 2.17 and 1 at 2.24 Å) and 3 Nb (2 at 2.18 and 1 at 2.21 Å) [CTa₃Nb₃ octahedron]"}, "lowest_mixture_of_other_formulas": [{"formula": "Nb2C", "space_group": "Pnma", "share_of_atoms": 0.5, "formation_energy_eV_per_atom": -0.591, "structure_is_from": "the Materials Project"}, {"formula": "Ta2C", "space_group": "P-3m1", "share_of_atoms": 0.5, "formation_energy_eV_per_atom": -0.698, "structure_is_from": "the Materials Project"}], "energy_above_that_mixture_meV_per_atom": 17}, "notes_on_the_results": {"notes": ["Through its 3 C, Ta shares an edge with 1 Nb, and corners with 6 Ta (Ta–C–Ta 89 to 91°) and 7 Nb. Through its 3 C, Nb shares edges with 1 Ta and 2 Nb, and corners with 7 Ta and 2 Nb (Nb–C–Nb 90°).", "Another structure of this formula, one from Alexandria in space group C2/m, lies 13 meV per atom below the crystal. That structure has a formation energy of −0.640 eV per atom and 14.0 Å³ per atom, and is listed with 6 atoms in its primitive cell. On its own mesh of k-points, that structure's gap is zero in r²SCAN.", "No lower state came from starting with parallel spins.", "Its electrons could fill whole bands, but these overlap the next by at least 0.95 eV."]}, "run_times": {"relaxation_and_ground_state": ["The learned potential PET-MAD, first guess at the structure, which DFT may not use (12 atoms): 11 s on 4 vCPUs (Intel Xeon).", "r²SCAN single point, 4 runs (12 atoms): from 14 s (216 k-points, light settings) to 24 s (216 k-points, spin-polarised, light settings) on 4 vCPUs (AMD EPYC), summing to 75 s.", "r²SCAN single point (12 atoms, 576 k-points): 9 s on 16 vCPUs (AMD EPYC).", "r²SCAN relaxation (12 atoms, 240 k-points, 5 steps): 9 s on 16 vCPUs (AMD EPYC).", "r²SCAN single point with band energies (12 atoms, 264 k-points, bands at 246 k-points): 13 s on 16 vCPUs (AMD EPYC).", "r²SCAN single point with density of states (12 atoms, 120 k-points, 960-point k-mesh for the density of states): 9 s on 16 vCPUs (AMD EPYC).", "r²SCAN+SOC single point with density of states (12 atoms, 120 k-points, 960-point k-mesh for the density of states): 27 s on 16 vCPUs (AMD EPYC).", "Together these used 24 vCPU-minutes."]}}